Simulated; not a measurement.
{"material": "amorphous Si₇₁P₂₉ oxide", "nominal_atomic_percent": {"O": 68.2, "P": 9.22, "Si": 22.58}, "how_its_cells_were_made": "The learned potential PET-MAD-S 1.6 cooled 6 melts of about 101 atoms (starting temperature 4200 to 4500 K) at 92 to 99 K/ps, with its pressure corrected to DFT's, to 45% of their starting temperature, and then to 300 K in a few ps. VASP, in r²SCAN+rVV10 without spin, then relaxed each glass's atoms and volume at 0 K. Springs kept the hot anions from pairing. So fast a quench leaves more disorder than a real glass has, and the composition may really crystallise or unmix.", "cell": "Number 1 of 6. One cell's values scatter about the glass's.", "atoms_in_the_cell": {"O": 71, "P": 10, "Si": 23}, "structure": {"method": "A learned potential's quench, last relaxed in r²SCAN+rVV10 by our DFT code.", "cubic_cell_side_angstrom": 11.529, "positions_angstrom": {"O": [[0.17, 2.83, 3.48], [4.11, 6.35, 7.68], [4.08, 8.11, 0.91], [0.03, 7.01, 10.74], [5.33, 10.37, 1.03], [7.67, 10.94, 6.35], [1.89, 1.89, 8.29], [7.11, 7.52, 5.28], [1.18, 7.41, 1.43], [5.41, 8.81, 3.16], [2.6, 5.86, 2.94], [6.9, 11.28, 3.96], [4.44, 1.4, 1.21], [2.52, 6.45, 11.12], [8.87, 8.14, 8.41], [0.19, 0.17, 7.25], [6.93, 0.85, 8.43], [9.39, 1.62, 0.99], [1.46, 3.73, 10.26], [3.15, 10.0, 2.37], [7.17, 9.85, 8.74], [3.75, 4.93, 5.61], [9.82, 3.58, 10.75], [7.4, 4.96, 4.81], [2.49, 1.23, 10.96], [10.69, 8.66, 3.48], [1.19, 1.99, 5.61], [7.09, 4.89, 2.22], [4.26, 7.61, 5.41], [2.53, 3.24, 1.02], [6.1, 4.03, 7.31], [5.42, 0.31, 5.97], [0.18, 2.75, 0.73], [1.93, 6.76, 6.26], [5.8, 9.49, 5.47], [5.1, 3.88, 3.78], [11.09, 7.12, 7.45], [8.62, 6.01, 6.96], [2.6, 3.35, 3.98], [7.42, 8.07, 10.56], [7.83, 1.74, 10.59], [2.19, 11.01, 9.16], [2.84, 0.29, 6.53], [8.24, 5.5, 11.49], [9.74, 5.77, 9.26], [1.08, 10.62, 3.85], [7.05, 0.88, 1.22], [11.43, 9.85, 9.23], [0.45, 8.94, 5.82], [1.69, 8.09, 3.71], [7.79, 4.12, 9.23], [0.02, 0.84, 9.78], [6.47, 7.51, 8.27], [0.82, 5.1, 0.76], [5.78, 2.78, 9.54], [9.57, 4.14, 1.76], [4.47, 7.67, 9.91], [4.18, 2.48, 5.64], [5.56, 6.47, 3.67], [1.99, 0.78, 1.99], [8.68, 10.97, 11.36], [2.24, 8.97, 10.65], [5.64, 0.54, 10.58], [0.78, 4.46, 5.46], [0.06, 6.24, 3.25], [3.51, 0.4, 4.06], [5.61, 5.28, 9.51], [9.51, 6.64, 4.73], [1.78, 8.53, 8.09], [9.18, 6.71, 2.16], [9.37, 11.36, 8.38]], "P": [[8.32, 0.75, 0.32], [3.88, 3.7, 4.72], [6.46, 10.84, 5.28], [6.54, 1.46, 9.77], [1.05, 6.53, 0.11], [7.5, 8.36, 9.14], [1.29, 3.7, 0.17], [6.33, 4.13, 8.74], [0.95, 3.26, 4.64], [1.48, 6.78, 2.9]], "Si": [[2.85, 1.63, 0.95], [1.48, 1.11, 6.91], [3.36, 7.87, 11.04], [9.64, 6.74, 7.98], [1.51, 9.55, 9.31], [4.53, 9.28, 1.94], [10.97, 11.31, 8.66], [10.12, 3.06, 0.72], [8.11, 6.28, 5.45], [5.14, 6.73, 8.82], [2.41, 11.21, 3.11], [3.97, 0.84, 5.53], [5.65, 7.94, 4.56], [8.49, 5.36, 1.56], [5.57, 0.37, 0.74], [7.87, 11.07, 7.93], [8.93, 4.81, 10.21], [10.18, 7.1, 3.37], [6.28, 5.08, 3.62], [0.91, 7.82, 6.92], [3.5, 6.46, 6.19], [0.53, 9.15, 4.23], [1.66, 0.97, 9.61]]}}, "density": {"method": "The volume that VASP's r²SCAN+rVV10 gave after the learned potential's quench.", "known_error": "It was 4% from the measured density (root mean square) in 45 oxide glasses and dense films.", "g_per_cm3": 2.27}, "thermal_conductivity": {"method": "Calculated by the harmonic theory of Allen and Feldman, in r²SCAN+rVV10 without spin, by our plane-wave PAW DFT code. That relaxed the cell's atoms again at its volume, to 0.003 eV/Å, and found its force constants by perturbation theory, at 500 eV and Γ. They were interpolated to 4×4×4 wavevectors, with the long-ranged forces of the Born charges. A mode's diffusivity sums its couplings to the others by the heat flux, and we gave that sum's delta function a Gaussian's standard deviation of 1.5 meV, which is four spacings of the lower half of the modes. The modes have Bose–Einstein statistics, and the structure is frozen at every temperature. Anharmonicity, the long free paths of sound waves, any electrons' heat and a film's interfaces are left out.", "known_error": "It usually reads low, and it failed its check on films. For about 55 bulk oxide glasses at room temperature, it gave a median 0.8 of the measured value, and 0.65 to 1.1 for eight in ten. About a quarter of those were measured as diffusivities, which we multiplied by our own heat capacities. For 19 oxide and nitride films the median was 0.8 too, but that range was 0.5 to 1.6, and it predicted the changes between one laboratory's films no better than assuming none. In–Zn and In–Ga–Zn oxides read 0.45 to 0.75, and no oxide of Hf or Zr could be checked. Other temperatures are nearly unchecked, and the cold values can be much lower still, as Si₃N₄'s was at 100 K.", "at_300_k_w_per_m_k": 0.744, "along_x_y_and_z_at_300_k_w_per_m_k": [0.763, 0.728, 0.739], "by_temperature_w_per_m_k": {"100 K": 0.366, "150 K": 0.508, "200 K": 0.61, "250 K": 0.686, "300 K": 0.744, "400 K": 0.825, "500 K": 0.878, "600 K": 0.913}}, "dielectric_response": {"method": "Perturbation theory in r²SCAN+rVV10 by our DFT code, on a shifted 2×2×2 mesh, with the ions' part from the harmonic modes at Γ. One soft mode can dominate that part in a cell.", "known_error": "These weren't themselves checked against measurements. In 356 oxide cells both constants were a median 2% above those of a method in VASP, whose static constant erred by about 25% against measured oxides. That one was 1.6 to 1.8 times too high for five of nine films with much La or Zr, and only 0.4 to 0.6 of the four highest measured constants, those of Nb₂O₅, SrTa₂O₆, LaLuO₃ and a bismuth borate.", "electronic_dielectric_constant": 2.17, "static_dielectric_constant": 4.01, "mean_born_charges_e": {"O": -1.53, "P": 3.33, "Si": 3.29}}, "run_times": ["r²SCAN+rVV10 relaxation, perturbation theory with a field and Allen–Feldman sums in our DFT code (104 atoms): 500 s on 16 vCPUs (AMD EPYC)."]}